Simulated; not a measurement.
{"material": "amorphous Co₆₅B₂₅Si₁₀", "nominal_atomic_percent": {"B": 25.0, "Co": 65.0, "Si": 10.0}, "how_its_cells_were_made": "The learned potential PET-OMat-S 1.0 cooled 4 melts of about 100 atoms (starting temperature 2400 to 2600 K) at 66 to 73 K/ps, with its pressure corrected to DFT's, to 45% of their starting temperature, and then to 300 K in a few ps. VASP, in r²SCAN at one k-point, with collinear spin from a ferromagnetic start, then relaxed each glass's atoms and volume at 0 K. So fast a quench leaves more disorder than a real glass has, and the composition may really crystallise or unmix.", "cell": "Number 4 of 4. One cell's values scatter about the glass's.", "atoms_in_the_cell": {"B": 25, "Co": 65, "Si": 10}, "structure": {"method": "A learned potential's quench, relaxed in r²SCAN by VASP.", "cubic_cell_side_angstrom": 9.819, "positions_angstrom": {"B": [[3.82, 3.49, 1.99], [3.84, 6.59, 4.5], [0.92, 8.76, 8.95], [1.61, 8.65, 4.81], [7.51, 4.54, 2.68], [1.98, 1.35, 0.81], [1.28, 2.28, 3.52], [6.6, 5.2, 4.11], [8.36, 1.65, 2.45], [4.16, 6.37, 8.79], [5.66, 3.35, 9.64], [1.11, 7.22, 0.89], [7.66, 0.89, 8.31], [0.61, 0.46, 0.08], [8.1, 2.41, 9.16], [0.35, 4.63, 8.85], [7.98, 7.18, 0.83], [6.33, 8.28, 3.48], [3.43, 8.77, 2.41], [8.41, 6.67, 5.81], [0.14, 1.41, 6.25], [5.78, 8.96, 9.31], [5.19, 4.18, 6.73], [4.45, 0.75, 8.75], [6.8, 1.06, 1.86]], "Co": [[1.92, 8.95, 6.82], [2.93, 0.96, 2.56], [9.32, 1.56, 4.32], [5.86, 7.39, 7.7], [6.79, 2.83, 7.72], [0.36, 9.05, 3.3], [1.97, 8.96, 1.03], [2.39, 5.28, 5.03], [4.78, 4.77, 4.83], [8.16, 7.82, 4.17], [1.88, 3.17, 1.8], [7.74, 8.59, 8.89], [1.84, 0.95, 4.94], [7.54, 8.48, 6.42], [3.24, 5.24, 2.67], [9.59, 6.92, 2.44], [9.7, 7.78, 7.37], [9.48, 6.55, 9.37], [3.1, 3.09, 3.87], [2.15, 7.32, 3.15], [5.21, 2.21, 2.58], [0.44, 1.12, 2.03], [9.59, 9.33, 5.55], [2.1, 7.07, 8.85], [9.62, 0.38, 8.02], [6.83, 8.84, 1.37], [4.31, 2.83, 8.1], [7.13, 3.05, 3.96], [4.29, 9.56, 0.74], [1.85, 1.97, 7.17], [0.45, 6.98, 4.91], [5.48, 7.09, 0.3], [3.48, 8.93, 4.43], [7.56, 0.21, 3.66], [3.83, 0.71, 6.69], [6.11, 1.38, 9.71], [7.83, 1.09, 6.24], [8.64, 5.25, 4.24], [8.86, 5.08, 1.33], [7.02, 6.56, 2.5], [1.48, 5.24, 0.61], [3.92, 8.48, 8.46], [7.31, 3.03, 1.27], [0.94, 3.39, 5.32], [5.97, 0.12, 7.58], [5.23, 9.77, 2.83], [9.42, 8.64, 0.83], [6.95, 4.93, 6.12], [2.07, 4.57, 7.66], [8.16, 4.41, 8.94], [9.38, 3.35, 2.86], [9.62, 2.91, 7.71], [5.73, 5.06, 8.41], [3.84, 2.12, 0.54], [5.63, 2.36, 5.77], [5.48, 4.55, 2.52], [9.54, 5.23, 6.82], [4.68, 7.31, 2.84], [5.89, 7.0, 5.02], [3.99, 6.06, 6.81], [8.39, 0.86, 0.49], [2.44, 0.58, 8.87], [4.04, 4.69, 0.29], [9.74, 3.01, 0.42], [5.88, 9.67, 5.18]], "Si": [[1.02, 5.09, 3.22], [1.72, 6.58, 6.68], [2.08, 3.09, 9.29], [4.41, 8.28, 6.27], [6.62, 5.17, 0.67], [3.3, 6.92, 1.02], [3.33, 3.35, 6.08], [7.78, 6.36, 7.85], [4.19, 1.26, 4.46], [8.48, 3.32, 5.78]]}}, "density": {"method": "The volume that VASP's r²SCAN gave after the learned potential's quench.", "known_error": "Against 31 measured amorphous metals it was 3% high on average, and its root-mean-square error in a change was 9%.", "g_per_cm3": 7.69}}